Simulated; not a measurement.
{"formula": "LuYV2O8", "space_group": "I-4m2", "property": "refractive index and optical absorption", "method": {"name": "r²SCAN by independent particles, moved to HSE06's gap, without excitons, local fields, phonons or spin–orbit coupling", "program": "dft", "known_error": "In our tests on 54 crystals with direct gaps over 1.2 eV, it missed the refractive index measured below the gap by 3% on average, while Abbe numbers were about a quarter too high, and absorption near the edge was often only half the measured."}, "notes": ["r²SCAN puts lutetium's filled 4f level too high, so it may form the valence top here or mix into it, where a real crystal's doesn't.", "The onsets share the error of HSE06's gap. In our tests on 35 oxides of early transition metals to which it gave over 4 eV, HSE06's gap was always wider than the measured one, mostly an edge of absorption, by 1.0 eV on average.", "The remaining notes are on the crystal's structure and ground state.", "In our tests on thirteen oxides of pentavalent V, the gap in r²SCAN was from 13% narrower than the measured one to 30% wider, and more often wider."], "structure": {"cell": {"a": 7.072, "c": 6.25}, "sites": [["Lu", "2a", 0, 0, 0], ["Y", "2c", 0, 0.5, 0.25], ["V", "2b", 0, 0, 0.5], ["V", "2d", 0, 0.5, 0.75], ["O", "8i", 0.1839, 0, 0.6763], ["O", "8i", 0.313, 0, 0.0772]], "relaxed_in": "r²SCAN", "starting_structure": "a guess, made by putting other elements into another crystal's structure, and relaxing or resizing it with learned potentials"}, "values": {"refractive_index_at_long_wavelengths": 2.05, "electronic_permittivity": 4.2, "refractive_index_at_589_nm": 2.1, "refractive_index_at_589_nm_by_polarisation": {"across c": 2.04, "along c": 2.22}, "birefringence_at_long_wavelengths": 0.164, "birefringence_at_589_nm": 0.179, "abbe_number": 28, "onset_of_direct_absorption_at_1_per_μm_eV": 4.78, "onset_above_band_gap_eV": 0.29, "onset_of_direct_absorption_at_10_per_μm_eV": 5.21, "direct_absorption_at_589_nm_per_μm": 0, "efficiency_of_an_ideal_solar_cell_0.5_μm_thick_by_direct_absorption_percent": 0.0}, "ground_state": {"method": "r²SCAN", "program": "dft", "energy_above_hull_meV_per_atom": 2, "magnetic_order": "none"}, "notes_on_the_results": {"notes": ["Every transition is moved up by 1.15 eV, which makes the least direct gap 4.48 eV, as in HSE06. That is also its band gap.", "The transition across r²SCAN's least direct gap, at Γ, is forbidden or nearly so: its Kane energy 2|p|²/m is under 0.01 eV. The first transition at that point whose mean Kane energy is 1 eV or more lies 0.41 eV higher.", "Some polarisation reaches 1 per μm at 4.76 eV, and at 4.86 eV all of them do, a spread of 0.10 eV. By axis, it is first reached at 4.76 eV across c and 4.86 eV along c.", "Up to 11 eV, the mean ε₂, smoothed by 0.1 eV, has peaks of 6.4 at 5.6 eV, 6.2 at 8.2 eV and 4.9 at 10.4 eV."]}, "run_times": {"this_property": ["HSE06 single point (12 atoms, 32 k-points): 7 s on 16 vCPUs (AMD EPYC).", "r²SCAN single point with independent-particle optics (12 atoms, 5×5×5 k-mesh, 110 bands, k·p interpolation between the k-points): 80 s on 4 vCPUs (Intel Xeon).", "r²SCAN single point with independent-particle optics (12 atoms, 5×5×5 k-mesh, 1 k-point for the optics, 39 empty bands): 29 s on 4 vCPUs (Intel Xeon).", "Together these used 9.1 vCPU-minutes."]}}